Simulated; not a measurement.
{"formula": "SrY3(BO3)4", "space_group": "R32", "property": "band gap", "method": {"name": "HSE06, without phonons or spin–orbit coupling", "program": "dft", "known_error": "In our tests HSE06 and r²SCAN disagreed on which magnets are half-metals, as on Co₂MnSi and Co₂FeSi, and we have no test of one spin's gap against measurement."}, "notes": ["HSE06 exaggerates a metal's splitting of the spins, and can make a half-metal of one that really has no such gap, or no moments.", "The calculation keeps the crystal's symmetry, so it could miss a gap that needs orbitals or charges to order, or atoms to pair.", "The remaining notes are on the crystal's structure and ground state.", "Without a U, r²SCAN can turn an insulating oxide or halide with moments into a metal.", "r²SCAN can give a metal moments that are too large, or that the real one lacks, and can choose the wrong order."], "caution": "The crystal's structure or ground state is in some doubt; see the notes after the results.", "structure": {"cell": {"a": 10.194, "c": 8.619}, "sites": [["Sr", "3a", 0, 0, 0], ["Y", "9d", 0.5399, 0, 0], ["B", "3b", 0, 0, 0.5], ["B", "9e", 0.4583, 0, 0.5], ["O", "9e", 0.5935, 0, 0.5], ["O", "9e", 0.8651, 0, 0.5], ["O", "18f", 0.007, 0.2053, 0.1809]], "relaxed_in": "r²SCAN", "starting_structure": "a calculated one from the Alexandria database"}, "values": {"band_gap_eV": 0.0, "gap_of_one_spin_eV": 6.72}, "ground_state": {"method": "r²SCAN", "program": "dft", "energy_above_hull_meV_per_atom": 81, "band_gap_eV": 0.0, "magnetic_order": "ferromagnetic", "kind_of_order_is_decided_in_this_method": false}, "notes_on_the_results": {"notes": ["It is a half-metal in HSE06: the majority spin has a gap of 6.72 eV, with the Fermi level about 0.4 eV above the gap's lower edge.", "In r²SCAN it is a half-metal too.", "The remaining notes are on the crystal's structure and ground state.", "The magnetic order is undecided, since no order with opposed spins was tried.", "The ground state's Fermi level lies about 0.2 eV below a gap of about 5.3 eV, with 1 hole between them for every 20 atoms. A functional without exact exchange, or a high symmetry, can spread out a carrier that the real crystal traps."]}, "run_times": {"this_property": ["HSE06 single point with band energies (20 atoms, 4×4×4 k-mesh, bands at 4 k-points, spin-polarised): 4.3 min on 16 vCPUs (AMD EPYC)."]}}